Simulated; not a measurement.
{"formula": "MnPd6Ag3", "space_group": "P2_1/m", "property": "magnetic ground state among collinear orders", "method": {"name": "r²SCAN", "program": "dft", "known_error": "On metals of V to Ni other than oxides and halides in our tests, it told rightly whether a magnet has a net moment or is an antiferromagnet in 82 of 96, made strong magnets' net moments 14% too large on average, and gave moments to 13 of 22 that have no magnetic order. Its competing phases and elements may have used any of our builds. Put on one zero, their energies agreed within 0.13 meV per atom in nine of ten, but about one magnetic run in fifty ended in another state."}, "notes": ["The moments are spins alone, and a site's is that within a sphere whose radius is about 0.4 of its atom's shortest bond.", "A label such as Pd2 counts that element's sites, in the structure's order.", "Plain r²SCAN's moments in the antiferromagnetic metals that we tested were about right where the measured ones are large, but 1 to 2 μB too high where those are about 2 μB or less. Plain r²SCAN also gives moments, small or large, to many metals that have no magnetic order."], "caution": "Some of these results are doubtful; see the notes after them.", "values": {"magnetic_order": "antiferromagnetic", "kind_of_order_is_decided_in_this_method": true, "net_moment_μB_per_formula_unit": 0.0, "site_moments_μB": {"Mn": [4.16, -4.16], "Pd2": [0.06, -0.06], "Pd3": [0.04, -0.04], "Pd4": [0.05, -0.05], "Pd5": [0.03, -0.03], "Pd6": [0.03, -0.03]}, "list_of_orders": [{"order": "the ground state's order (spins opposed in all of the Mn–Mn pairs at 2.95 Å, all at 6.81 Å, none at 7.42 Å and all at 8.50 Å)", "energy_meV_per_magnetic_atom": -40}, {"order": "spins opposed in all of the Mn–Mn pairs at 2.95 Å, none at 6.81 Å, all at 7.42 Å and all at 8.50 Å", "energy_meV_per_magnetic_atom": -40}, {"order": "spins opposed in all of the Mn–Mn pairs at 2.95 Å, none at 6.81 Å, all at 7.42 Å and none at 8.50 Å", "energy_meV_per_magnetic_atom": -36}, {"order": "spins opposed in all of the Mn–Mn pairs at 2.95 Å, all at 6.81 Å, none at 7.42 Å and none at 8.50 Å", "energy_meV_per_magnetic_atom": -36}, {"order": "parallel spins", "energy_meV_per_magnetic_atom": 0}]}, "structure": {"cell": {"a": 7.433, "b": 4.594, "c": 9.829, "beta": 111.5}, "sites": [["Mn", "2e", 0.1152, 0.25, 0.0773], ["Pd", "2e", 0.1098, 0.25, 0.5705], ["Pd", "2e", 0.3002, 0.25, 0.365], ["Pd", "2e", 0.4956, 0.25, 0.1697], ["Pd", "2e", 0.5132, 0.25, 0.6743], ["Pd", "2e", 0.7228, 0.25, 0.9753], ["Pd", "2e", 0.9169, 0.25, 0.7823], ["Ag", "2e", 0.3171, 0.25, 0.8711], ["Ag", "2e", 0.7028, 0.25, 0.4743], ["Ag", "2e", 0.9031, 0.25, 0.2735]], "relaxed_in": "r²SCAN", "starting_structure": "a calculated one from the Alexandria database"}, "ground_state": {"method": "r²SCAN", "program": "dft", "energy_above_hull_meV_per_atom": 46}, "notes_on_the_results": {"notes": ["By their coarse meshes of k-points, the list's energies can be several meV off.", "Spins are opposed in all of the Mn–Mn pairs at 2.93 Å. The spins form alternating (010) layers, 2.3 Å apart.", "This is the lowest state found from ten collinear starts. The list's distances and energies, per Mn, are from rougher runs with fewer k-points, on the structure relaxed from parallel spins. With the two compared states relaxed and with the full k-points, this state lies 41 meV per Mn below parallel spins. The list leaves out further states, from −27 up."]}}